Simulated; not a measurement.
{"series": "Core levels after adsorption of the β-diketones on β-Si₃N₄(0001) with 6.0 NH₂ and 6.0 NH per nm²", "what_changes": "the end groups", "about": "These values are gathered from the members' own records, and the series may have further members that aren't given here. A pair of members is compared in the methods that have both. The methods disagree on it if two put it in opposite orders, each by more than any stated margin, and it's otherwise too close to tell if one is within that margin. Signs are counted likewise. A percentage is null where the mean size is within the margin. Agreement between methods doesn't show that they're right.", "quantities": [{"quantity": "C 1s binding energy from the clean face's vacuum level, in eV", "methods_and_checks": ["Plane-wave PAW DFT in VASP 6.6.1, as the difference of total energies with and without a core hole, corrected on a surface for the hole's periodic images. Each functional takes the same structure, which r²SCAN+rVV10 in our DFT code relaxed, mostly from a learned potential's proposal. Each element's binding energies are tied to one measured line, so the functionals' agreement on their size shows little, and it's their changes between members that test them. The runs have a frozen core, and on our test molecules r²SCAN's 2p shifts of Al, Si, P and S were on average 6 to 7% larger than all-electron PySCF's, by up to 0.6 eV, and some metals' were off by as large a share or more. A small shift whose initial- and final-state parts nearly cancel can be off by a larger one. A member with unlike atoms of an element gives the sort that its note names. Unless the quantity names an element, that atom can be of another element from one member to the next, as the one that binds comes first. Outside metals each face has its own zero, its vacuum level, so a change of binding energy between faces includes that of their potentials, and spectra wouldn't show it as it stands. Members can differ in their site and coverage, and their own records have the known errors."], "members": [{"member": "Hhfac", "note": "1s of C in Hhfac, bonded to O and 2 C, and to N of the surface; its sort is unchecked against measurements", "r²SCAN": 292.02, "HSE06": 292.19, "PBEsol": 291.94}, {"member": "Hthd", "note": "1s of C in Hthd (which has no bond to the surface), bonded to O and 2 C; its own record has a doubt; its sort is unchecked against measurements. Its energy was slow to settle, probably as electrons drifted into a level that the hole pulls down, so every functional's value may include some or all of that transfer. Its values, but for PBEsol's, are from a second start, which stops sooner, with less transfer of electrons, and where a transfer is real the first may be the better.", "HSE06": 291.81, "PBEsol": 291.53}]}, {"quantity": "shift of the named atom's line from the free molecule's, in eV", "methods_and_checks": ["Plane-wave PAW DFT in VASP 6.6.1, as the difference of total energies with and without a core hole, corrected on a surface for the hole's periodic images. Each functional takes the same structure, which r²SCAN+rVV10 in our DFT code relaxed, mostly from a learned potential's proposal. Each element's binding energies are tied to one measured line, so the functionals' agreement on their size shows little, and it's their changes between members that test them. The runs have a frozen core, and on our test molecules r²SCAN's 2p shifts of Al, Si, P and S were on average 6 to 7% larger than all-electron PySCF's, by up to 0.6 eV, and some metals' were off by as large a share or more. A small shift whose initial- and final-state parts nearly cancel can be off by a larger one. A member with unlike atoms of an element gives the sort that its note names. Unless the quantity names an element, that atom can be of another element from one member to the next, as the one that binds comes first. Outside metals each face has its own zero, its vacuum level, so a change of binding energy between faces includes that of their potentials, and spectra wouldn't show it as it stands. Members can differ in their site and coverage, and their own records have the known errors."], "members": [{"member": "Hhfac", "note": "1s of C in Hhfac, bonded to O and 2 C, and to N of the surface; counted from free Hhfac's C bonded to O and 2 C (the one at 294.33 eV in r²SCAN, 1.31, 1.36 and 1.52 Å from its heavy neighbours); its sort is unchecked against measurements", "r²SCAN": -2.31, "HSE06": -2.29, "PBEsol": -2.33}, {"member": "Hthd", "note": "1s of O in Hthd (which has no bond to the surface), bonded to C; counted from free Hthd's O bonded to C; its own record has a doubt; its sort is unchecked against measurements. Its energy was slow to settle, probably as electrons drifted into a level that the hole pulls down, so every functional's value may include some or all of that transfer.", "HSE06": -0.64, "PBEsol": -0.69}]}, {"quantity": "O 1s binding energy from the clean face's vacuum level, in eV", "methods_and_checks": ["Plane-wave PAW DFT in VASP 6.6.1, as the difference of total energies with and without a core hole, corrected on a surface for the hole's periodic images. Each functional takes the same structure, which r²SCAN+rVV10 in our DFT code relaxed, mostly from a learned potential's proposal. Each element's binding energies are tied to one measured line, so the functionals' agreement on their size shows little, and it's their changes between members that test them. The runs have a frozen core, and on our test molecules r²SCAN's 2p shifts of Al, Si, P and S were on average 6 to 7% larger than all-electron PySCF's, by up to 0.6 eV, and some metals' were off by as large a share or more. A small shift whose initial- and final-state parts nearly cancel can be off by a larger one. A member with unlike atoms of an element gives the sort that its note names. Unless the quantity names an element, that atom can be of another element from one member to the next, as the one that binds comes first. Outside metals each face has its own zero, its vacuum level, so a change of binding energy between faces includes that of their potentials, and spectra wouldn't show it as it stands. Members can differ in their site and coverage, and their own records have the known errors."], "members": [{"member": "Hhfac", "note": "1s of O in Hhfac, bonded to H and C; its sort is unchecked against measurements", "r²SCAN": 536.02, "HSE06": 535.99, "PBEsol": 536.01}, {"member": "Hthd", "note": "1s of O in Hthd (which has no bond to the surface), bonded to C; its own record has a doubt; its sort is unchecked against measurements. Its energy was slow to settle, probably as electrons drifted into a level that the hole pulls down, so every functional's value may include some or all of that transfer.", "HSE06": 536.28, "PBEsol": 536.39}]}]}